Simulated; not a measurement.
{"formula": "C6H10CuN8O6", "space_group": "P-1", "property": "Bader charges", "method": {"name": "r²SCAN+rVV10, with Bader's analysis of the density", "program": "our DFT code", "known_error": "In our tests on over 100 crystals, our DFT code's and VASP's mean charges of an element differed by 0.01 e in the median, and by about 0.3 e at most, in perchlorates, where our DFT code's match a calculation with all the electrons."}, "notes": ["Sites are numbered by element in the order of the structure's list, and are given only where an element's atoms differ by 0.05 e or more.", "A Bader charge is not an oxidation state: in a salt it's usually smaller, and in an alloy it also counts how the atoms share the space.", "Our own script averages the atoms' charges, and gives any maximum of the density on a bond between two like atoms of a non-metal or metalloid to those atoms.", "The remaining notes are on the crystal's structure and ground state.", "Without a U, the gap in r²SCAN+rVV10 of a compound with moments on an open d shell can be several times too narrow.", "r²SCAN+rVV10 can choose the wrong magnetic order, or give one to a crystal that really has none."], "caution": "The crystal's structure or ground state is in some doubt; see the notes after the results.", "structure": {"cell": {"a": 4.875, "b": 6.698, "c": 9.088, "alpha": 91.75, "beta": 96.91, "gamma": 109.06}, "sites": [["Cu", "1a", 0, 0, 0], ["C", "2i", 0.1068, 0.3029, 0.5325], ["C", "2i", 0.2033, 0.9287, 0.3096], ["C", "2i", 0.2848, 0.2734, 0.788], ["O", "2i", 0.1433, 0.3738, 0.41], ["O", "2i", 0.4465, 0.0588, 0.2989], ["O", "2i", 0.4905, 0.3298, 0.89], ["N", "2i", 0.0204, 0.1305, 0.8037], ["N", "2i", 0.0412, 0.7401, 0.9092], ["N", "2i", 0.1533, 0.8389, 0.4436], ["N", "2i", 0.3203, 0.3574, 0.6515], ["H", "2i", 0.0726, 0.7476, 0.8006], ["H", "2i", 0.1444, 0.3856, 0.0856], ["H", "2i", 0.2153, 0.713, 0.9686], ["H", "2i", 0.3158, 0.8805, 0.5351], ["H", "2i", 0.5212, 0.4635, 0.6367]], "relaxed_in": "r²SCAN+rVV10", "starting_structure": "a measured one from the Crystallography Open Database"}, "values": {"mean_charges_e": {"Cu": 1.1, "C": 1.99, "O": -1.26, "N": -1.3, "H": 0.49}, "charges_of_unlike_sites_e": {"C1": 2.03, "C2": 1.96, "C3": 1.97, "N1": -1.31, "N2": -1.18, "N3": -1.35, "N4": -1.35, "H1": 0.45, "H2": 0.45, "H3": 0.47, "H4": 0.53, "H5": 0.54}, "mean_basin_volumes_Å3": {"Cu": 13.1, "C": 4.0, "O": 17.0, "N": 13.9, "H": 2.7}}, "ground_state": {"method": "r²SCAN+rVV10", "program": "our DFT code", "energy_above_hull_meV_per_atom": 8, "magnetic_order": "ferromagnetic", "kind_of_order_is_decided_in_this_method": false}, "notes_on_the_results": {"notes": ["The remaining notes are on the crystal's structure and ground state.", "Its volume ends 6% smaller than in the measured structure from which it began. The calculation leaves out thermal and zero-point expansion.", "The magnetic order is undecided, since the lowest states are too close to rank with confidence.", "The gap depends on the order: in r²SCAN+rVV10 and on the same k-points, another state, with opposed spins and no net moment, has a gap that is 0.07 eV wider."]}, "run_times": {"this_property": ["Our DFT code, r²SCAN+rVV10 single point with Bader charges (31 atoms, 160 k-points, spin-polarised): 70 s on 16 vCPUs (AMD EPYC)."]}}